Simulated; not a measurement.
{"step": "CHOH* → CH* + OH*", "face": "η₂-CuAl(001)", "about": "Part of a network of reactions for the thermal atomic layer deposition of CuAl on itself. The slab was cut from the crystal at rev-vdW-DF2's lattice (a = 12.064, b = 4.085, c = 6.914 Å), and is 11.3 Å thick, with its lowest 70% of atoms held and Al and Cu outermost. That cell is monoclinic, with β = 124.9°. In rev-vdW-DF2 it had the lowest surface energy of 43 endings of 6 low-index faces that aren't polar, each in its smallest cell, at chemical potentials midway between those of the film's equilibria with its two neighbouring solids. In rev-vdW-DF2's tests of this slab with Cl, CO and an adatom, a finer k-mesh than the energies' moved an energy of adsorption by up to 0.02 eV (1.6%), a wider cell (where the site was the same) by 0.01 eV (1.1%), and more held layers by 0.05 eV (3.6%), where the percentages are of those energies' mean size. The film is taken to be this form of the crystal, though it may grow in another, or be amorphous.", "method": "Plane-wave PAW DFT in our DFT code. rev-vdW-DF2 made the structures and vibrations, from starts that learned potentials proposed, and r²SCAN+rVV10, optB88-vdW and RPBE are single points on those structures. optB88-vdW is close kin to rev-vdW-DF2, so their agreement shows little, and RPBE has no dispersion, so it binds large fragments too weakly. A star marks what is adsorbed. Each fragment is alone in its cell on a clean face, where a film that grows is crowded and rough. Energies are electronic, with no zero-point energy unless they say so. The slab is Al60Cu55, with its lowest 80 atoms held, in a cell of 1.23 nm² by 27.5 Å, with a dipole correction. Its k-mesh is 2×2 shifted for structures and 3×3 shifted for energies, which are extrapolated from a Gaussian smearing of 0.2 eV. Each energy had a search for lower electronic states. rev-vdW-DF2's also tested for a magnet, and the other methods have spin only where it found one. Wavenumbers are with the slab held still, so by the reduced mass the stretch of a bond to one of its atoms is too low, by up to about half where that atom is much the lighter. Reactants and products are each at their lowest found, and apart, from runs that aren't among those timed here. Atoms count as bonded within 1.22 times the sum of their covalent radii plus 0.1 Å, and hollows of different stacking aren't told apart.", "search": "The learned potential PET-MAD began 18 scans and 40 guesses with the bonds half made, and refined the lowest, which it also tried at 24 other places. Another learned potential climbed from 32 copies of the lowest tops. DFT tried 2 of the lowest paths, and a lower one may exist. Moves between sites and conformers are taken to be faster than the step. One calculator jumped between all these structures, which is the likely cause of any warning on its trajectory's energy.", "known_errors": ["Against 15 barriers of small molecules on Ru, Rh, Ir and NiAl, derived from measurements (three are those of functionals that match molecular beams, one of them RPBE), the mean absolute error was 0.41 eV (46% of the mean size) in rev-vdW-DF2, 0.50 (55%) in r²SCAN+rVV10, 0.35 (39%) in optB88-vdW and 0.16 (18%) in RPBE. On average rev-vdW-DF2 put the 7 from the gas 0.56 eV (77%) too low, the 5 splittings on the surface 0.29 eV (31%) too low and the 3 recombinations 0.28 eV (22%) too high. In rev-vdW-DF2, 29 differences between them of over 0.2 eV (0.87 on average) were 58% off, and 86% had the right sign. So rev-vdW-DF2 missed our pass mark (0.2 eV and 25%, with differences under 50% off and 85% right in sign). RPBE met it. Trends between faces are barely tested. No measured case had a halogen, a precursor or a large ligand, or was on Mo or a silicide.", "A random 162 steps were searched again on PET-MAD alone, about three times as hard and from another seed. In rev-vdW-DF2 its top was over 0.1 eV lower (about 14% of a typical barrier) in 24, and that much higher in 11. Only 10 of the lower ones were converged saddles that lead to the products, and those were at most 0.5 eV lower.", "As a test of the program alone, VASP made r²SCAN+rVV10 single points on the same structures for 1099 steps of smaller fragments without spin. Its barriers differed from our DFT code's by a mean 0.004 eV (0.6% of their mean size), and by at most 0.03."], "outcome": "The top is a saddle that was converged on DFT's forces, with a negative curvature along its mode. DFT relaxations from its two sides gave the structures before and after it. Those could stop at 0.05 eV/Å, so either may be a shelf and no true minimum.", "top_above_the_reactants_eV": {"rev-vdW-DF2": 0.25, "r²SCAN+rVV10": 0.27, "optB88-vdW": 0.19, "RPBE": 0.26, "range": "0.08 eV, 33% of their mean size (0.08 eV without RPBE)"}, "reaction_energy_eV": {"rev-vdW-DF2": -1.46, "r²SCAN+rVV10": -1.64, "optB88-vdW": -1.49, "RPBE": -1.45, "range": "0.19 eV, 13% of their mean size (0.18 eV without RPBE)", "signs": "agree"}, "rates": {"about": "By transition-state theory, at kT/h over the highest in free energy of the top and the two sides, with no tunnelling, diffusion or count of equivalent paths. Where two fragments meet, a constant is per site, and is to be multiplied by both coverages. The adsorbate's atoms vibrate harmonically on a rigid slab, with imaginary modes and those under 50 cm⁻¹ raised to that, which understates the entropy of what is loosely bound.", "°C": [200, 300, 400], "forward": {"rev-vdW-DF2_zero_point_change_to_the_top_eV": -0.08, "rev-vdW-DF2_prefactor_over_the_top_at_300_°C_per_s": "1.5e+13", "log10_rate_constant_per_s": {"rev-vdW-DF2": [11.2, 11.6, 11.9], "r²SCAN+rVV10": [11.1, 11.5, 11.8], "optB88-vdW": [11.9, 12.2, 12.4], "RPBE": [11.2, 11.6, 11.9], "range": [0.8, 0.7, 0.6], "range_without_RPBE": [0.8, 0.7, 0.6]}}, "backward": {"rev-vdW-DF2_zero_point_change_to_the_top_eV": -0.02, "rev-vdW-DF2_prefactor_over_the_top_at_300_°C_per_s": "9.1e+12", "log10_rate_constant_per_s": {"rev-vdW-DF2": [-5.1, -1.9, 0.3], "r²SCAN+rVV10": [-7.2, -3.6, -1.1], "optB88-vdW": [-4.8, -1.6, 0.6], "RPBE": [-5.0, -1.8, 0.4], "range": [2.4, 2.0, 1.7], "range_without_RPBE": [2.4, 2.0, 1.7]}}}, "in_rev-vdW-DF2": {"apart": {"CHOH*": "C to 2 Al; O to 1 Al", "CH*": "C to 2 Al and 2 Cu", "OH*": "O to 2 Al"}, "along_the_path": {"before": {"eV_against_the_top_on_the_structures_mesh": -0.21, "parting_C1–O3_Å": 1.57, "bonded": "C to 2 Al; O to 1 Al"}, "top": {"eV_against_the_top_on_the_structures_mesh": 0.0, "parting_C1–O3_Å": 2.06, "bonded": "C to 2 Al; O to 1 Al"}, "after": {"eV_against_the_top_on_the_structures_mesh": -1.41, "parting_C1–O3_Å": 3.24, "bonded": "C to 2 Al and 2 Cu; O to 2 Al"}}, "at_the_top": {"bonds_to_the_slab_Å": {"C1–Al(s)": [2.0, 2.04], "O3–Al(s)": [1.83]}, "own_bonds_Å": {"C1–H2": 1.1, "O3–H4": 0.98}, "bader_charge_e": -1.8, "bader_charges_e": {"C1": -1.14, "H2": 0.04, "O3": -1.25, "H4": 0.54}, "work_function_eV": {"clean": 4.09, "with_it": 4.05}, "largest_move_of_a_slab_atom_Å": 0.47, "wavenumbers_cm-1": "308i 141 187 375 412 468 505 764 791 835 2964 3629", "structure_Å": "C1 0.00 0.00 1.40; H2 -0.06 0.24 2.48; O3 1.10 -1.70 1.78; H4 1.83 -1.37 2.34; Al(s) 1.26 0.87 0.11; Al(s) -1.62 -0.55 0.28; Al(s) 1.48 -2.59 0.22"}}, "run_times": ["a search for a fragment's poses with the learned potential PET-MAD (119 atoms): 193 s on 16 vCPUs (Intel Xeon).", "a search for a step's saddles with the learned potential PET-MAD (119 atoms): 1,620 s on 16 vCPUs (Intel Xeon).", "rev-vdW-DF2 search for a saddle and its ends in our DFT code, with the learned potential PET-MAD choosing the steps (119 atoms): 2,665 s on 16 vCPUs (Intel Xeon).", "rev-vdW-DF2 relaxation of a slab in our DFT code (115 atoms): 109 s on 16 vCPUs (Intel Xeon).", "rev-vdW-DF2 single point on a slab in our DFT code, with a search for lower electronic states, 3 runs (115 to 119 atoms): 61 to 696 s each on 16 vCPUs (AMD EPYC, Intel Xeon).", "r²SCAN+rVV10 single point on a slab in our DFT code, with a search for lower electronic states, 2 runs (115 to 119 atoms): 171 to 462 s each on 16 vCPUs (AMD EPYC, Intel Xeon).", "optB88-vdW single point on a slab in our DFT code, with a search for lower electronic states, 2 runs (115 to 119 atoms): 102 to 266 s each on 16 vCPUs (AMD EPYC, Intel Xeon).", "RPBE single point on a slab in our DFT code, with a search for lower electronic states, 2 runs (115 to 119 atoms): 43 to 70 s each on 16 vCPUs (AMD EPYC).", "searches for saddles and their ends with a learned potential, and not DFT (119 atoms): 11 s on one shared H100.", "rev-vdW-DF2 force constants of an adsorbate by finite differences in our DFT code (119 atoms): 785 s on 16 vCPUs (AMD EPYC)."]}